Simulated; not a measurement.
{"formula": "ZnSiAsP", "space_group": "I2_12_12_1", "property": "Raman spectrum", "method": {"name": "harmonic modes at Γ, from force constants, Born charges and Raman tensors by perturbation theory in r²SCAN, with Placzek's formula for a powder's areas at 532 nm and 300 K, off resonance", "program": "The DFT code, with our own scripts for the modes, their symmetries and their areas", "known_error": "In our tests on 40 insulators, half of 110 measured Raman lines were met within 1.4%, and nine in ten within 7%; the line of largest area was the one that is measured strongest in 8 of 10 crystals (whose spectra we took from memory), and no efficiency was set against a measured one."}, "notes": ["Strongest means of largest area. Widths aren't calculated, and a narrow line may stand taller.", "Only a few kinds of bond are examined in naming a mode's motion, so it may also stretch others.", "The remaining notes are on the crystal's structure and ground state.", "The gap in r²SCAN is typically 20 to 30% too narrow, by our tests."], "caution": "Some of these results are doubtful; see the notes after them.", "structure": {"cell": {"a": 5.471, "b": 5.509, "c": 10.694}, "sites": [["Zn", "4c", 0, 0.25, 0.1175], ["Si", "4c", 0, 0.25, 0.6213], ["As", "4a", 0.26, 0, 0.25], ["P", "4b", 0.25, 0.5197, 0]], "relaxed_in": "r²SCAN", "starting_structure": "a calculated one from the Materials Project"}, "values": {"lines_allowed_by_symmetry": 21, "strongest_line_cm-1": 327, "strongest_line_percent_of_area": 26, "strongest_line_efficiency_1e-9_per_cm_per_sr": 730, "total_efficiency_1e-9_per_cm_per_sr": 2800, "lines": [{"frequency_cm-1": 93, "symmetry": "B2", "area_percent_of_strongest": 28, "kinetic_energy_and_motion": "Zn 61%, As 21%"}, {"frequency_cm-1": 97, "symmetry": "B3", "area_percent_of_strongest": 6, "kinetic_energy_and_motion": "Zn 66%, As 17%"}, {"frequency_cm-1": 122, "symmetry": "A", "area_percent_of_strongest": 68, "kinetic_energy_and_motion": "Zn 69%, As 22%"}, {"frequency_cm-1": 128, "symmetry": "B1", "area_percent_of_strongest": "<1", "kinetic_energy_and_motion": "Zn 39%, As 35%, Si 20%"}, {"frequency_cm-1": 143, "symmetry": "B2", "area_percent_of_strongest": 59, "kinetic_energy_and_motion": "As 59%, Zn 25%"}, {"frequency_cm-1": 180, "symmetry": "B3", "area_percent_of_strongest": 56, "kinetic_energy_and_motion": "Zn 40%, P 30%, Si 29%"}, {"frequency_cm-1": 219, "symmetry": "B3", "area_percent_of_strongest": "<1", "kinetic_energy_and_motion": "Zn 43%, As 30%, Si 15%"}, {"frequency_cm-1": 227, "symmetry": "A", "area_percent_of_strongest": 21, "kinetic_energy_and_motion": "As 75%, Zn 21%"}, {"frequency_cm-1": 229, "symmetry": "B1", "area_percent_of_strongest": "<1", "kinetic_energy_and_motion": "As 76%, Zn 19%"}, {"frequency_cm-1": 239, "symmetry": "B2", "area_percent_of_strongest": "<1", "kinetic_energy_and_motion": "As 52%, Zn 45%"}, {"frequency_cm-1": 245, "symmetry": "B2", "area_percent_of_strongest": 2, "kinetic_energy_and_motion": "Zn 36%, P 32%, Si 23%"}, {"frequency_cm-1": 292, "symmetry": "B1", "area_percent_of_strongest": 6, "kinetic_energy_and_motion": "As 46%, P 37%, Si 17%"}, {"frequency_cm-1": 312, "symmetry": "B3", "area_percent_of_strongest": 5, "kinetic_energy_and_motion": "P 80%, Zn 19%"}, {"frequency_cm-1": 327, "symmetry": "B1", "area_percent_of_strongest": 2, "kinetic_energy_and_motion": "P 87%"}, {"frequency_cm-1": 327, "symmetry": "A", "area_percent_of_strongest": 100, "kinetic_energy_and_motion": "P 70%, Si 20%"}, {"frequency_cm-1": 399, "symmetry": "B2", "area_percent_of_strongest": 2, "kinetic_energy_and_motion": "Si 78%, As 20%; stretches Si–As"}, {"frequency_cm-1": 400, "symmetry": "B3", "area_percent_of_strongest": "<1", "kinetic_energy_and_motion": "Si 84%; stretches Si–As"}, {"frequency_cm-1": 429, "symmetry": "A", "area_percent_of_strongest": 21, "kinetic_energy_and_motion": "Si 74%, P 23%; stretches Si–P and Si–As"}, {"frequency_cm-1": 446, "symmetry": "B1", "area_percent_of_strongest": 6, "kinetic_energy_and_motion": "P 49%, Si 47%; stretches Si–P"}, {"frequency_cm-1": 450, "symmetry": "B2", "area_percent_of_strongest": 2, "kinetic_energy_and_motion": "Si 62%, P 36%; stretches Si–P"}, {"frequency_cm-1": 464, "symmetry": "B3", "area_percent_of_strongest": 3, "kinetic_energy_and_motion": "Si 53%, P 46%; stretches Si–P"}], "optical_modes_by_where_symmetry_allows_them": {"Raman": "4A", "Raman and infrared": "5B1 + 6B2 + 6B3"}, "mean_electronic_permittivity": 10.18}, "ground_state": {"method": "r²SCAN", "program": "dft", "energy_above_hull_meV_per_atom": 8, "magnetic_order": "none"}, "notes_on_the_results": {"notes": ["The line at 122 cm⁻¹ is 68% as strong as the strongest, so the calculation's error could make them change places.", "In the vibration at 327 cm⁻¹, with the largest move of an atom taken as 0.1 Å, the first-order changes of length include +0.02 Å for Si–P (2.27 Å long), +0.03 Å for Si–As (2.35 Å long) and −0.08 Å for Zn–P (2.38 Å long).", "With a least direct gap of only 1.48 eV in r²SCAN, the Raman strengths are rough, and in our test a gap of 1.2 eV gave ZnO the wrong strongest line. They grow fast as a gap narrows, so any error in the gap shows in them, and a laser of 2.33 eV that is near the real gap, or above it, gives other strengths, by resonance.", "Polar modes are given at their transverse frequencies, with only the Raman area that is scattered within about 15 cm⁻¹ of those. Their longitudinal and oblique waves scatter at other frequencies, up to 480 cm⁻¹, and are left out of the lines, the total and the shares.", "A separate calculation of its harmonic spectrum, by frozen waves, found no imaginary mode at its own wavevectors."]}, "run_times": {"this_property": ["r²SCAN DFPT Γ-point phonons, permittivity and Born charges with their ground state (8 atoms, 128 k-points, 432-point k-mesh for the density and further k-points of its own for the field's response): 43 s on 16 vCPUs (AMD EPYC).", "r²SCAN DFPT Raman tensors and χ⁽²⁾ with their ground state (8 atoms, 5×5×5 k-mesh, 9×9×9 k-mesh for the density and further k-points of its own for the field's response): 5.1 min on 16 vCPUs (AMD EPYC).", "Together these used 94 vCPU-minutes."]}}